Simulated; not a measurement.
{"formula": "Rb2KIrH6", "space_group": "Fm-3m", "property": "orbital make-up of the electronic states", "method": {"name": "r²SCAN, with Löwdin's projections of the states", "program": "our DFT code", "known_error": "In our tests on 61 crystals, our DFT code and VASP agreed within 0.05 eV on a centre and 1 point on a share nine times in ten, but another choice of orbitals often changes a share by 10 to 60% of itself, and typically moves a centre by 0.1 eV, or by 0.3 for an early metal's d and 0.7 for a metal's p."}, "notes": ["Our DFT code projects the states on free atoms' orbitals, made orthogonal by Löwdin's method, and our own script averages over energy, so counts and shares are approximate.", "A shell's centre is the mean energy of the middle 80% of its filled states, over all its element's atoms, and its marks are the means around their 10% and 90% points. Its count includes its share of the bonds, so a formally empty shell has one too.", "Energies are from the valence-band top, and states are counted down to −12 eV, or −17 for Rb 4p and K 3p. A shell may have gaps between its marks, so its centre is a mean and needn't be a level. Weight in a distant band can pull a mark far out, and the centre too.", "The shares of the highest filled and the lowest empty state are means over any states that are degenerate with them. Those within 0.3 eV can differ, since a flatter band nearby can outweigh that state.", "These states are calculated without spin–orbit coupling, which would split Ir 5d and Rb 4p.", "The remaining notes are on the crystal's structure and ground state.", "The gap in r²SCAN is typically 20 to 30% too narrow, by our tests.", "With spin–orbit coupling a gap in r²SCAN is usually too narrow, so it needn't be nearer the real one than the gap without."], "caution": "Some of these results are doubtful; see the notes after them.", "values": {"filled_shells": {"Rb 4p": {"electrons_per_atom": 6.0, "centre_eV": -10.37, "lower_mark_eV": -10.5, "upper_mark_eV": -10.2}, "K 3p": {"electrons_per_atom": 6.0, "centre_eV": -14.06, "lower_mark_eV": -14.1, "upper_mark_eV": -14.0}, "Ir 5d": {"electrons_per_atom": 8.1, "centre_eV": -0.94, "lower_mark_eV": -3.9, "upper_mark_eV": 0.0}, "H 1s": {"electrons_per_atom": 1.3, "centre_eV": -2.29, "lower_mark_eV": -4.9, "upper_mark_eV": -1.2}}, "shares_within_0.3_eV_of_the_valence_band_top_percent": {"Ir 5d": 97, "H 1s": 1, "the rest": 3}, "shares_within_0.3_eV_of_the_conduction_band_bottom_percent": {"Ir 5d": 25, "H 1s": 19, "the rest": 57}, "shares_of_the_highest_filled_state_percent": {"Ir 5d": 98, "the rest": 2}, "shares_of_the_lowest_empty_state_percent": {"Ir 5d": 26, "H 1s": 16, "the rest": 58}}, "structure": {"cell": {"a": 8.547}, "sites": [["Rb", "8c", 0.25, 0.25, 0.25], ["K", "4a", 0, 0, 0], ["Ir", "4b", 0.5, 0.5, 0.5], ["H", "24e", 0.3036, 0, 0]], "relaxed_in": "r²SCAN", "starting_structure": "a calculated one from the Alexandria database"}, "ground_state": {"method": "r²SCAN", "program": "our DFT code", "energy_above_hull_meV_per_atom": 0, "magnetic_order": "none"}, "notes_on_the_results": {"notes": ["The highest energy at which Rb 4p holds most of the states is −10.19 eV, and the next band begins 4.55 eV above that. The highest energy at which K 3p holds most of the states is −14.04 eV, and the next band begins 3.40 eV above that.", "The rest of the states lies in shells that aren't named, such as most elements' outer s, or in no orbital, as between the atoms. At the conduction-band bottom it is so large that the named shells are a poor description. Most metals' empty p shells aren't projected on, so their neighbours' counts and shares take in part of that weight."]}, "run_times": {"this_property": ["Our DFT code, r²SCAN single point with density of states (10 atoms, 5×5×5 k-mesh, 11×11×11 k-mesh for the density of states): 5 s on 16 vCPUs (Intel Xeon)."]}}